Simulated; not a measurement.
{"material": "amorphous SiO₂/largely crystalline HfO₂ with an oxide layer of 50% Mg and 50% Po, at 10.9×10¹⁴ cations/cm²", "family": "thinner and thicker dipole layers between amorphous silica and largely crystalline hafnia", "design": {"dopant": "Mg", "codopant": "Po", "share": 50, "cations": 12}, "added_cations_1e14_per_cm2": {"Mg": 5.44, "Po": 5.44}, "method": "Learned potentials made this structure. NEP89 quenched the two films, and PET-MAD relaxed them, and then, with every mass set to 25 u, melted the middle of the stack at 5000 K, held it at 3200 K for 4.5 ps, cooled it to 1400 K in 9 ps and then to 100 K, and relaxed it. r²SCAN at 500 eV (PAW, Γ point, dipole correction) then relaxed it for up to 12 steps, towards 0.12 eV/Å. Atoms tagged 0 stayed where the potentials put them, and those tagged 2 moved as one body. The undoped stacks' and crystalline oxides' values were calculated beforehand in the DFT code, with the same PAW files. A threshold shift is the vacuum step of a blank, which is the same stack with a layer of HfO₂, less this stack's. The blank's layer has as many cations as this one. What HSE06 adds to the blank is taken from a blank with eight. No cell was tested for whether bonds still join the silica to the hafnia.", "check_against_measurements": "At this dose the method failed its check. With La, Al and Y, mean shifts from the blank were 0.37 V off, where predicting no shift gives 0.29, though the three came out in the measured order. From the stack with no layer, which wasn't the check's zero, they were 0.20 V off. The measured values were interpolated or scaled from other doses, and the other elements and quantities are unchecked at this one. Measured with Mg alone, in other stacks: −0.2 V (Ritzenthaler et al., ICICDT 2015) and −0.5 V (Sato et al., VLSI Symposium 2008), both at unknown doses. No measured shift was compared for Po.", "limits": "There is no silicon channel, gate metal or fixed charge, and the layer was put at the interface by hand. The potentials have no explicit long-range electrostatics. PET-MAD's energies favour large dipoles more than r²SCAN's do, so it probably exaggerates differences between layers. The slab's free faces can set its gap. The melt's height is fixed by an assumed volume for each oxide, which the added thickness mostly repeats.", "note": "This is one small glass. Its step scatters from glass to glass by 0.6 to 1.2 V, depending on the layer, so only the mean of many is a prediction. A state's shares are as the DFT code divides it among the atoms, and another division would give other shares.", "zero_of_the_shifts": "The blank only adds HfO₂ to HfO₂, which should shift nothing, yet its vacuum step lies 0.41 ± 0.05 V from that of the stack with no layer, for an unknown cause. So the zero of these shifts is unsure by about that much, and those from the blank were mostly more negative than the measured ones.", "threshold_shift_of_all_cells_V": {"mean": -0.661, "standard_error": 0.072, "cells": 127, "mean_from_the_stack_with_no_layer": -0.252}, "r2SCAN": {"vacuum_step_hafnia_less_silica_eV": -1.532, "slab_gap_eV": 3.214, "highest_filled_state_shares": {"O": 0.84, "Si": 0.02, "Hf": 0.01, "Po": 0.12, "Mg": 0.01}, "lowest_empty_state_shares": {"O": 0.48, "Si": 0.01, "Hf": 0.13, "Po": 0.37, "Mg": 0.02}, "threshold_shift_V": -0.246, "largest_force_left_eV_per_angstrom": 0.27, "dopants": {"Mg": {"effective_coordination_number": 4.33, "oxygen_bond_angstrom": 2.044, "share_of_its_oxygens_on_Si": 0.32, "share_of_its_oxygens_on_Hf": 0.64}, "Po": {"effective_coordination_number": 4.71, "oxygen_bond_angstrom": 2.173, "share_of_its_oxygens_on_Si": 0.37, "share_of_its_oxygens_on_Hf": 0.52}}, "Si_O_Si_bridges": 40, "oxygens_on_one_Si": 16, "O_O_bonds": 0}, "structure_from_the_learned_potentials": {"cell_angstrom": [10.5, 10.5, 30.0], "elements": "O O O Si O O Si Si O O O O O O Si O O Si Si O O O Si O O Si Si Si Si O O O Si Si O O O O O O O O O Si O Si O O O O O O Si Si Si O Si O Si O Si O O Si O Si Si O O O O O O O Hf O O O Hf O O O Hf O O O O Hf Hf Hf O Hf Hf Hf O Hf Hf O Hf O Hf Hf O O O Hf Hf O O O O O Hf O O O Hf O O O Hf Hf O Hf O Hf Hf O O O O O O O O O Hf O O O O O O O O O O O O Po O Mg Po Mg O O O O O O Mg Mg Po Po Po O O Po Mg O Mg O O O", "tags": "001010111011001110000110000011110101011110001100110011000111111100001100212122211211121222112121112111212212211112122212222121111112221122221212111111111111111111111111111111", "positions_angstrom": [[1.993, 1.491, 8.854], [4.124, 2.274, 7.457], [3.875, 4.571, 16.797], [9.264, 4.665, 5.933], [8.777, 8.988, 10.024], [5.684, 2.677, 5.426], [4.693, 9.551, 9.461], [7.42, 6.971, 17.51], [5.509, 0.22, 10.202], [8.797, 4.752, 7.487], [4.779, 6.696, 15.275], [0.556, 5.686, 9.567], [2.145, 7.383, 7.917], [10.11, 0.345, 8.609], [5.292, 4.04, 9.999], [7.517, 8.308, 12.209], [3.771, 3.566, 9.567], [0.971, 0.713, 7.846], [4.201, 2.12, 5.851], [4.209, 0.537, 5.489], [8.827, 8.846, 5.942], [2.315, 3.16, 12.586], [8.669, 10.369, 9.202], [0.707, 1.694, 6.564], [6.186, 9.282, 5.922], [2.077, 8.446, 6.684], [9.853, 7.606, 6.252], [4.667, 9.713, 6.31], [2.294, 8.46, 10.859], [6.332, 8.187, 17.425], [3.07, 0.266, 13.693], [6.389, 4.421, 8.861], [0.854, 7.152, 8.882], [0.698, 3.235, 12.895], [7.365, 2.613, 7.556], [5.95, 2.769, 10.808], [4.688, 10.034, 7.898], [4.924, 7.532, 12.443], [1.03, 4.282, 16.768], [0.884, 8.267, 10.058], [3.044, 7.019, 10.705], [10.065, 7.369, 7.878], [2.804, 2.816, 5.278], [7.881, 3.848, 8.474], [3.179, 9.569, 10.055], [6.55, 1.241, 10.879], [1.689, 9.894, 7.289], [1.978, 3.761, 7.555], [0.022, 4.134, 11.72], [5.147, 5.434, 10.832], [3.549, 8.567, 6.009], [7.71, 10.076, 7.945], [3.888, 5.364, 15.369], [9.881, 5.135, 10.578], [2.926, 2.761, 8.424], [8.186, 3.61, 5.259], [1.425, 3.113, 6.17], [5.267, 8.042, 9.805], [0.927, 5.222, 15.422], [0.267, 1.746, 13.399], [4.658, 6.987, 10.945], [7.986, 1.067, 10.085], [2.053, 8.841, 12.38], [8.998, 8.192, 11.422], [9.304, 6.249, 5.516], [7.235, 2.443, 5.934], [7.643, 9.903, 6.335], [7.726, 0.898, 5.643], [8.791, 4.12, 9.842], [6.507, 3.256, 18.936], [0.268, 4.088, 5.599], [0.856, 7.983, 5.701], [8.24, 4.88, 24.688], [6.787, 1.43, 20.723], [1.696, 3.128, 24.312], [6.49, 1.095, 17.169], [8.238, 1.381, 24.684], [0.224, 10.129, 22.927], [9.611, 8.378, 23.213], [8.299, 8.02, 14.731], [8.836, 10.127, 16.084], [0.222, 3.13, 22.925], [2.697, 3.083, 17.393], [0.889, 8.239, 17.545], [9.333, 4.858, 20.787], [2.947, 10.136, 22.729], [1.295, 3.24, 19.195], [1.697, 10.129, 24.314], [1.697, 6.627, 24.308], [6.947, 6.628, 24.316], [4.099, 8.432, 21.102], [2.824, 2.926, 20.702], [4.363, 8.38, 23.21], [0.07, 1.376, 19.471], [2.991, 8.38, 24.68], [7.787, 10.043, 20.588], [5.404, 1.541, 18.942], [7.796, 4.984, 13.7], [6.944, 3.128, 24.313], [5.869, 9.477, 14.44], [7.85, 3.09, 20.61], [2.811, 6.745, 20.656], [0.548, 1.379, 24.74], [6.742, 8.253, 20.653], [2.991, 4.878, 24.678], [9.61, 1.379, 23.213], [9.933, 8.316, 16.039], [5.8, 8.382, 24.741], [5.473, 3.127, 22.922], [6.937, 6.192, 18.875], [3.978, 3.38, 19.083], [2.343, 5.868, 15.042], [8.519, 1.247, 17.139], [2.949, 6.63, 22.724], [3.467, 9.328, 18.838], [5.475, 6.63, 22.926], [4.358, 1.378, 23.213], [0.55, 4.881, 24.738], [8.884, 0.15, 18.946], [8.198, 10.129, 22.729], [6.946, 10.129, 24.312], [9.609, 4.879, 23.213], [8.241, 8.379, 24.686], [5.398, 4.873, 19.527], [0.55, 8.376, 24.739], [2.591, 9.988, 20.616], [5.309, 8.314, 19.284], [4.222, 6.551, 19.188], [9.259, 8.517, 20.965], [9.346, 1.475, 21.134], [2.486, 2.401, 15.433], [8.197, 6.629, 22.73], [0.225, 6.628, 22.919], [5.799, 4.878, 24.737], [1.568, 1.363, 20.925], [3.912, 9.332, 16.134], [4.362, 4.878, 23.208], [5.797, 1.378, 24.739], [2.944, 3.124, 22.725], [2.99, 1.38, 24.688], [1.072, 10.164, 19.231], [8.195, 3.132, 22.728], [0.368, 1.461, 17.334], [5.477, 10.13, 22.92], [3.612, 1.329, 17.83], [6.029, 10.168, 19.257], [7.375, 5.956, 16.224], [1.325, 5.783, 19.808], [8.909, 2.753, 15.914], [7.821, 9.894, 13.569], [1.552, 8.288, 20.814], [8.638, 4.584, 15.378], [10.307, 4.782, 18.903], [5.847, 9.83, 16.447], [0.414, 4.104, 14.303], [8.922, 7.542, 17.804], [4.391, 4.317, 14.242], [6.655, 4.779, 21.03], [4.098, 1.367, 20.872], [0.914, 9.347, 15.138], [0.936, 10.196, 13.301], [7.823, 6.599, 20.814], [2.163, 9.904, 17.162], [3.733, 2.34, 13.803], [6.78, 6.618, 14.095], [6.719, 0.863, 12.432], [3.872, 4.84, 21.114], [3.822, 8.815, 14.018], [0.298, 2.276, 15.471], [9.268, 6.567, 11.202], [0.024, 8.457, 19.431], [9.13, 2.894, 18.928], [9.818, 9.188, 12.449], [10.189, 6.216, 15.586]]}, "structure_after_r2SCAN": {"cell_angstrom": [10.5, 10.5, 30.0], "elements": "O O O Si O O Si Si O O O O O O Si O O Si Si O O O Si O O Si Si Si Si O O O Si Si O O O O O O O O O Si O Si O O O O O O Si Si Si O Si O Si O Si O O Si O Si Si O O O O O O O Hf O O O Hf O O O Hf O O O O Hf Hf Hf O Hf Hf Hf O Hf Hf O Hf O Hf Hf O O O Hf Hf O O O O O Hf O O O Hf O O O Hf Hf O Hf O Hf Hf O O O O O O O O O Hf O O O O O O O O O O O O Po O Mg Po Mg O O O O O O Mg Mg Po Po Po O O Po Mg O Mg O O O", "tags": "001010111011001110000110000011110101011110001100110011000111111100001100212122211211121222112121112111212212211112122212222121111112221122221212111111111111111111111111111111", "positions_angstrom": [[1.993, 1.491, 8.854], [4.124, 2.274, 7.457], [3.811, 4.593, 16.653], [9.264, 4.665, 5.933], [8.789, 8.986, 10.0], [5.684, 2.677, 5.426], [4.714, 9.544, 9.451], [7.364, 6.984, 17.372], [5.537, 0.188, 10.224], [8.797, 4.752, 7.487], [4.738, 6.751, 15.194], [0.558, 5.684, 9.547], [2.145, 7.383, 7.917], [10.11, 0.345, 8.609], [5.296, 4.035, 9.969], [7.512, 8.324, 12.169], [3.769, 3.564, 9.564], [0.971, 0.713, 7.846], [4.201, 2.12, 5.851], [4.209, 0.537, 5.489], [8.827, 8.846, 5.942], [2.331, 3.164, 12.466], [8.673, 10.371, 9.19], [0.707, 1.694, 6.564], [6.186, 9.282, 5.922], [2.077, 8.446, 6.684], [9.853, 7.606, 6.252], [4.667, 9.713, 6.31], [2.321, 8.442, 10.839], [6.274, 8.198, 17.288], [3.074, 0.318, 13.602], [6.386, 4.429, 8.833], [0.854, 7.152, 8.882], [0.722, 3.238, 12.791], [7.365, 2.613, 7.556], [5.948, 2.761, 10.773], [4.688, 10.034, 7.898], [4.946, 7.509, 12.407], [0.989, 4.402, 16.67], [0.9, 8.265, 10.059], [3.063, 7.002, 10.68], [10.065, 7.369, 7.878], [2.804, 2.816, 5.278], [7.881, 3.848, 8.474], [3.204, 9.563, 10.06], [6.566, 1.247, 10.871], [1.689, 9.894, 7.289], [1.978, 3.761, 7.555], [0.025, 4.134, 11.648], [5.162, 5.421, 10.809], [3.549, 8.567, 6.009], [7.71, 10.076, 7.945], [3.856, 5.413, 15.242], [9.869, 5.148, 10.542], [2.926, 2.761, 8.424], [8.186, 3.61, 5.259], [1.425, 3.113, 6.17], [5.28, 8.03, 9.773], [0.905, 5.273, 15.282], [0.282, 1.75, 13.29], [4.68, 6.968, 10.909], [8.002, 1.067, 10.083], [2.092, 8.824, 12.361], [8.994, 8.197, 11.4], [9.304, 6.249, 5.516], [7.235, 2.443, 5.934], [7.643, 9.903, 6.335], [7.726, 0.898, 5.643], [8.77, 4.127, 9.842], [6.436, 3.326, 18.775], [0.268, 4.088, 5.599], [0.856, 7.983, 5.701], [8.143, 4.959, 24.532], [6.701, 1.492, 20.54], [1.599, 3.206, 24.156], [6.423, 1.192, 16.987], [8.141, 1.459, 24.528], [0.128, 10.207, 22.77], [9.514, 8.456, 23.057], [8.271, 8.079, 14.668], [8.844, 10.25, 15.94], [0.126, 3.208, 22.769], [2.597, 3.119, 17.263], [0.839, 8.303, 17.428], [9.253, 4.904, 20.603], [2.85, 10.214, 22.573], [1.212, 3.386, 19.12], [1.6, 10.207, 24.158], [1.6, 6.705, 24.152], [6.85, 6.706, 24.16], [4.027, 8.493, 20.948], [2.754, 2.991, 20.563], [4.266, 8.459, 23.054], [0.017, 1.465, 19.329], [2.894, 8.459, 24.524], [7.737, 10.105, 20.41], [5.331, 1.61, 18.808], [7.696, 5.066, 13.518], [6.847, 3.206, 24.156], [5.885, 9.543, 14.374], [7.777, 3.155, 20.439], [2.723, 6.827, 20.497], [0.451, 1.458, 24.584], [6.668, 8.329, 20.489], [2.894, 4.956, 24.522], [9.514, 1.457, 23.057], [9.92, 8.349, 15.922], [5.703, 8.46, 24.584], [5.376, 3.206, 22.766], [6.895, 6.202, 18.736], [3.901, 3.432, 18.94], [2.315, 5.92, 14.894], [8.41, 1.357, 17.008], [2.852, 6.708, 22.568], [3.393, 9.396, 18.721], [5.378, 6.708, 22.77], [4.261, 1.456, 23.056], [0.453, 4.96, 24.582], [8.831, 0.246, 18.764], [8.102, 10.207, 22.573], [6.849, 10.207, 24.156], [9.512, 4.957, 23.057], [8.144, 8.457, 24.53], [5.311, 4.935, 19.373], [0.453, 8.454, 24.583], [2.512, 10.072, 20.481], [5.222, 8.397, 19.142], [4.154, 6.624, 19.036], [9.189, 8.607, 20.796], [9.26, 1.554, 20.967], [2.484, 2.461, 15.296], [8.1, 6.707, 22.574], [0.128, 6.706, 22.762], [5.702, 4.957, 24.581], [1.49, 1.445, 20.782], [3.864, 9.42, 16.029], [4.265, 4.957, 23.052], [5.7, 1.456, 24.583], [2.847, 3.202, 22.569], [2.893, 1.458, 24.532], [0.986, 10.229, 19.092], [8.098, 3.21, 22.572], [0.526, 1.586, 17.2], [5.38, 10.208, 22.764], [3.522, 1.366, 17.716], [5.989, 10.231, 19.02], [7.341, 5.955, 16.105], [1.139, 6.06, 19.55], [8.9, 2.812, 15.761], [7.844, 9.916, 13.535], [1.487, 8.384, 20.734], [8.568, 4.627, 15.168], [10.224, 4.876, 18.728], [5.798, 9.877, 16.373], [0.434, 4.111, 14.196], [8.87, 7.558, 17.657], [4.369, 4.377, 14.106], [6.547, 4.828, 20.886], [4.022, 1.423, 20.715], [0.893, 9.412, 15.037], [0.952, 10.218, 13.195], [7.718, 6.648, 20.661], [2.075, 10.005, 17.057], [3.742, 2.401, 13.708], [6.718, 6.695, 13.991], [6.757, 0.914, 12.427], [3.737, 4.924, 20.942], [3.829, 8.901, 13.98], [0.27, 2.272, 15.317], [9.279, 6.579, 11.181], [0.015, 8.452, 19.32], [9.059, 2.931, 18.722], [9.822, 9.191, 12.418], [10.171, 6.281, 15.394]]}, "run_times": ["melt and quench of 2 cells with the learned potential PET-MAD, 64 runs (174 atoms): 2,159 to 5,844 s each on 4 vCPUs (AMD EPYC, Intel Xeon).", "r²SCAN relaxation, 128 runs (174 atoms): 508 to 2,954 s each on 16 vCPUs (AMD EPYC, Intel Xeon).", "HSE06 single point, 4 runs (174 atoms): 959 to 1,443 s each on 16 vCPUs (AMD EPYC)."]}